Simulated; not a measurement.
{"formula": "YSc2Ag4Si4", "space_group": "Immm", "property": "optical response and colour of a metal", "method": {"name": "r²SCAN", "program": "dft", "known_error": "In our tests on 21 metals, its reflectance near 633 nm missed the measured one by 4 percentage points in the median, but by 19 to 28 in copper, TiN and AuAl₂, and in an earlier test by 38 in VN."}, "notes": ["The spectrum is that of independent particles, without local fields or spin–orbit coupling. The free electrons' damping isn't calculated, but taken as 0.1 eV. The transitions between bands are smeared by 0.1 eV, and their lifetimes, which would smooth peaks and dips, are left out.", "A reflectance is a flat surface's at normal incidence, and the colour is that of its mirror reflection in daylight. They and ε are means over polarisations. The film is free-standing and has that mean ε, and the sunlight is AM1.5G. The sphere is far smaller than the wavelength, and a value for a range is a mean over photon energy.", "r²SCAN puts the filled d bands of Ag too high, so any transitions from them begin too low, in a true metal by some tenths of an eV.", "The lowest plasmon is taken as the first energy at which ε₁ rises through zero with an ε₂ under 2, or under 5 if that zero is sharp. The strongest peak of energy loss can lie far higher. Over 8 eV ε₁ often grazes zero, so the plasmon can be many eV wide, and another zero could have counted. Its energy hasn't been tested against measurement."], "structure": {"cell": {"a": 4.098, "b": 7.019, "c": 13.762}, "sites": [["Y", "2a", 0, 0, 0], ["Sc", "4j", 0.5, 0, 0.3777], ["Ag", "8l", 0, 0.3006, 0.3301], ["Si", "4h", 0, 0.1707, 0.5], ["Si", "4i", 0, 0, 0.2214]], "relaxed_in": "r²SCAN", "starting_structure": "a calculated one from the Open Quantum Materials Database"}, "values": {"unscreened_plasma_energy_of_free_electrons_eV": 2.89, "least_unscreened_plasma_energy_over_polarisations_eV": 2.02, "polarisation_of_plasmon_and_onset": "along a", "lowest_plasmon_eV": 14.37, "interband_onset_eV": null, "reflectance_percent": {"450 nm": 48, "550 nm": 52, "633 nm": 50, "650 nm": 50}, "permittivity_at_633_nm": {"ε1": 8.9, "ε2": 21}, "interband_ε2": {"0.5 eV": 38, "0.75 eV": 20, "1 eV": 18, "1.25 eV": 17, "1.5 eV": 17, "2 eV": 21, "3 eV": 16, "5 eV": 7.9}, "colour_CIELAB": {"L*": 77, "a*": -2, "b*": 3, "C*": 3}, "sunlight_absorbed_by_an_opaque_piece_percent": 50, "daylight_through_a_10_nm_film_percent": 21, "width_of_hyperbolic_range_eV": 0.0, "absorption_of_a_small_sphere_in_water_um2_per_um3": {"400 to 700 nm": 13, "700 to 1350 nm": 5.0}, "mean_interband_ε2_from_800_to_2500_nm": 20}, "ground_state": {"method": "r²SCAN", "program": "dft", "energy_above_hull_meV_per_atom": 33, "magnetic_order": "none"}, "notes_on_the_results": {"notes": ["The free electrons' plasma energy is 2.89 eV (3.5 along a, 2.9 along b and 2.0 along c). The plasmon is given for light polarised along a, where the crystal conducts best. That polarisation's ε₁ first rises through zero at 1.01 eV, but with an ε₂ of 13 that is too damped to count as a plasmon. The lowest zero that is sharp, or has little loss, is the plasmon at 14.37 eV.", "Up to 8 eV, the mean ε₂ of the transitions between bands has a local peak of 22 at 2.1 eV. For light polarised along a, the ε₂ of the transitions between bands is already over 1 at 0.3 eV, the lowest energy that is looked at, so no onset is given. A clear window, in which it stays under 1 just above the plasmon, is looked for only where the plasmon lies under 5 eV.", "The absorption of a small sphere of it in water has no strong, clear peak between 0.5 and 5 eV, but rises to 64 μm² per μm³ by 5 eV. The sphere's plasmon needs ε₁ near −3.5 and a small ε₂.", "From 2.83 eV to 3.73 eV, ε₁ is negative for one polarisation and positive for another, and that is the widest of several such stretches. But to count as hyperbolic it has to be larger in size than ε₂ in both, and no such range is 0.05 eV wide. Within that stretch it comes nearest at 3.18 eV, where ε is 2.6 + 16i along a, −2.4 + 16i along b and 0.06 + 14i along c."]}, "run_times": {"this_property": ["r²SCAN single point with independent-particle optics (11 atoms, 288 k-points, 144-point k-mesh for the optics, 137 bands, k·p interpolation between the k-points): 1.7 min on 4 vCPUs (AMD EPYC)."]}}